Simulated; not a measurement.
{"formula": "OsSi2", "space_group": "Cmce", "property": "Mössbauer parameters", "of": {"nucleus": "189Os"}, "method": {"name": "r²SCAN", "program": "dft", "known_error": "These runs use's own PAW data, which differ from the ground state's."}, "notes": ["The parameters are for atoms at rest. Velocities are for the γ ray of 36.2 keV. The coupling is eQVzz, for the ground level's tabulated quadrupole moment Q of +860 mb (Stone, IAEA, INDC(NDS)-0833, 2021). A site's number counts its element's sites in the structure's order.", "The isomer shift is against a source of ¹⁸⁹Ir, from the density at the nucleus by a straight line that is fitted to the measured shifts of 5 sites. So few sites, none of them in an alloy, make the known error itself unsure, and three of them are complex ions, which we calculated in salts of our own choice. We haven't compared this nucleus's calculated couplings with measured ones.", "Spin–orbit coupling is left out, which can move the gradients at and beside Os. In our tests it moved some heavy elements' by next to nothing, and Bi's in Bi₂Se₃ by over half.", "The remaining notes are on the crystal's structure and ground state.", "In an intermetallic compound, boride, carbide or silicide of a transition metal, the gap in r²SCAN can be too wide as well as too narrow."], "values": {"sites": {"Os1": {"isomer_shift_mm_per_s": -0.15, "quadrupole_coupling_mm_per_s": 7.6, "Vzz_1e21_V_per_m2": 10.7, "asymmetry": 0.7, "Vzz_axis": "along a"}, "Os2": {"isomer_shift_mm_per_s": -0.09, "quadrupole_coupling_mm_per_s": 4.03, "Vzz_1e21_V_per_m2": 5.65, "asymmetry": 0.77, "Vzz_axis": "at 72° to its shortest bond (to Si)"}}, "mean_isomer_shift_mm_per_s": -0.12}, "structure": {"cell": {"a": 10.17, "b": 8.108, "c": 8.222}, "sites": [["Os", "8d", 0.2155, 0, 0], ["Os", "8f", 0, 0.189, 0.1828], ["Si", "16g", 0.127, 0.0519, 0.7247], ["Si", "16g", 0.1279, 0.2225, 0.4423]], "relaxed_in": "r²SCAN", "starting_structure": "a calculated one from the Materials Project"}, "ground_state": {"method": "r²SCAN", "program": "dft", "energy_above_hull_meV_per_atom": 0, "magnetic_order": "none"}, "notes_on_the_results": {"notes": ["By Löwdin's projections in the DFT code, Os1's d orbitals hold 7.29 electrons, and dxy + dx²−y² − (dxz + dyz)/2 − dz² is +0.01, with z along the axis of Vzz; Os2's d orbitals hold 7.29 electrons, and dxy + dx²−y² − (dxz + dyz)/2 − dz² is −0.03, with z along the axis of Vzz. These counts move charge from anions to cations, so they compare only between sites with like neighbours, and to about 0.03 electron. A positive imbalance makes Vzz more positive, but uneven p orbitals, which aren't counted, often outweigh it."]}, "run_times": {"this_property": ["r²SCAN single point with electric field gradients (24 atoms, 128 k-points): 38 s on 4 vCPUs (Intel Xeon).", "r²SCAN single point (24 atoms, 128 k-points): 14 s on 16 vCPUs (AMD EPYC).", "Together these used 6.3 vCPU-minutes."]}}